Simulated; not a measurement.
{"formula": "CsEuS2", "space_group": "R-3m", "property": "Bader charges", "method": {"name": "r²SCAN+rVV10, with Bader's analysis of the density", "program": "our DFT code", "known_error": "In our tests on over 100 crystals, our DFT code's and VASP's mean charges of an element differed by 0.01 e in the median, and by about 0.3 e at most, in perchlorates, where our DFT code's match a calculation with all the electrons."}, "notes": ["A Bader charge is not an oxidation state: in a salt it's usually smaller, and in an alloy it also counts how the atoms share the space.", "Our own script averages the atoms' charges, and gives any maximum of the density on a bond between two like atoms of a non-metal or metalloid to those atoms.", "Electrons between the atoms, as in an electride, count as an atom's unless the density has a maximum there.", "The remaining notes are on the crystal's structure and ground state.", "r²SCAN can make the volume of a compound of divalent Eu 5% too small. It also binds trivalent Eu too weakly, by about 0.6 eV for each Eu atom beyond its usual error, in our test against measurement."], "caution": "The crystal's structure or ground state is in some doubt; see the notes after the results.", "structure": {"cell": {"a": 4.202, "c": 23.8}, "sites": [["Cs", "3a", 0, 0, 0], ["Eu", "3b", 0, 0, 0.5], ["S", "6c", 0, 0, 0.2277]], "relaxed_in": "r²SCAN+rVV10", "starting_structure": "a calculated one from the Materials Project"}, "values": {"mean_charges_e": {"Cs": 0.79, "Eu": 1.77, "S": -1.28}, "mean_basin_volumes_Å3": {"Cs": 36.5, "Eu": 18.2, "S": 33.3}}, "ground_state": {"method": "r²SCAN+rVV10", "program": "our DFT code", "energy_above_hull_meV_per_atom": 30, "magnetic_order": "ferromagnetic", "kind_of_order_is_decided_in_this_method": false}, "notes_on_the_results": {"notes": ["The remaining notes are on the crystal's structure and ground state.", "Its Eu has a moment of about 6 μB, which marks it as trivalent, or nearly so. The real trivalent ion has no moment in its ground state, since its orbital moment, which is left out here, cancels its spin. r²SCAN+rVV10 also puts its one empty majority-spin 4f level at or just above the Fermi level, which closes any real gap or makes it far too narrow.", "The magnetic order is undecided, since the lowest states are too close to rank with confidence.", "r²SCAN puts europium's filled 4f states too high, which often closes a gap, and then makes its magnetic order unreliable. In that functional the crystal's electrons nearly fill whole bands, so the real one may well be a semiconductor.", "r²SCAN+rVV10 can choose the wrong magnetic order in a metal."]}, "run_times": {"this_property": ["Our DFT code, r²SCAN+rVV10 single point with Bader charges (4 atoms, 2,048 k-points, spin-polarised): 31 s on 16 vCPUs (AMD EPYC)."]}}